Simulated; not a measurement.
{"formula": "Ba2TaS4", "space_group": "I4/mmm", "property": "magnetic moments under pressure", "method": {"name": "r²SCAN+rVV10, from cells of slightly less and more volume with the shape and atoms relaxed, at 0 K", "program": "dft", "known_error": "In our tests of r²SCAN on three strongly magnetic metals, the net moment's fall with pressure was within 12% of the measured one in two of them, but three times too small in YFe₂, and in 29 crystals whose d ln m/d ln V was 1 or more, another meta-GGA found no magnetic order in half, and typically differed by a factor of two in the rest."}, "notes": ["The values leave out spin–orbit coupling."], "caution": "The crystal's structure or ground state is in some doubt; see the notes after the results.", "values": {"log_moment_slope_with_log_volume": 1.27, "hydrostatic_bulk_modulus_GPa": 70.8}, "structure": {"cell": {"a": 4.781, "c": 15.737}, "sites": [["Ba", "4e", 0, 0, 0.357], ["Ta", "2a", 0, 0, 0], ["S", "4c", 0, 0.5, 0], ["S", "4e", 0, 0, 0.1613]], "relaxed_in": "r²SCAN+rVV10", "starting_structure": "a calculated one from the Alexandria database"}, "ground_state": {"method": "r²SCAN+rVV10", "program": "dft", "energy_above_hull_meV_per_atom": 29, "magnetic_order": "antiferromagnetic"}, "notes_on_the_results": {"notes": ["With 2% less and more volume (steps of 0.02 in ln V), and the shape and atoms relaxed, in the same magnetic order, the pressure changes by +1.48 and −1.35 GPa, which is a bulk modulus of 70.8 GPa. Each 1% of volume changes a by 0.30% and c by 0.41%.", "The integral of the spin density's size, which is 0.10 μB per atom, changes by −2.73% when squeezed and by +2.35% when stretched, so d ln m/d ln V is 1.27.", "The remaining notes are on the crystal's structure and ground state.", "Only some starts reach its moments, and DFT often gives such a metal moments that the real one lacks, so this one's may not be real."]}, "run_times": {"this_property": ["r²SCAN+rVV10 relaxation in a fixed cell, 7 runs (14 atoms, 256 k-points, spin-polarised): from 13 s (3 steps) to 27 s (4 steps) on 16 vCPUs (AMD EPYC), summing to 2.1 min."]}}